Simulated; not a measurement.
{"formula": "SiC", "space_group": "P6_3mc", "property": "point defect", "of": {"defect": "In on C's site", "site": ["C", "2b", "1/3", "2/3", 0.4381]}, "method": {"name": "r²SCAN supercell at one k-point, searched from several starting structures in PBEsol, corrected for its size, and set against HSE06's band edges, with the energies of the states that are stable or nearly so from a larger supercell of 184 atoms", "program": "VASP 6.6.1, with our DFT code for the band edges and the permittivity, and pydefect 0.10.1 for the correction", "known_error": "This sort of defect wasn't checked systematically, but donors' levels deeper than 0.1 eV were 0.4 eV from measured ones on average, and anion vacancies' 0.6 eV; formation energies were 0.5 eV off for Schottky and Frenkel pairs, nearly all in halides, and a like calculation of neutral oxygen vacancies was 0.8 eV off; those tests had no larger supercell."}, "notes": ["The remaining notes are on the crystal's structure and ground state.", "A crystal with this formula and space group has been made, but this one began from another, predicted structure, and needn't have the same arrangement of atoms.", "The gap in r²SCAN is typically 20 to 30% too narrow, by our tests."], "caution": "Some of these results are doubtful; see the notes after them.", "values": {"host_band_gap_eV": 3.14, "stable_charges": [3, 2, 1, 0, -1], "further_charges_may_be_stable": true, "transition_levels": [{"charges": "+3/+2", "above_valence_band_eV": 0.57, "below_conduction_band_eV": 2.57}, {"charges": "+2/+1", "above_valence_band_eV": 1.16, "below_conduction_band_eV": 1.98}, {"charges": "+1/0", "above_valence_band_eV": 1.79, "below_conduction_band_eV": 1.35}, {"charges": "0/-1", "above_valence_band_eV": 2.23, "below_conduction_band_eV": 0.91}], "formation_energy_with_fermi_level_at_valence_band_top_eV": {"+3": 5.79, "+2": 6.36, "+1": 7.52, "0": 9.31, "-1": 11.55}, "formation_energy_with_fermi_level_in_mid_gap_eV": 9.1, "growth_for_these_energies": {"favours_the_defect": "most", "chemical_potentials_from_elements_at_0_K_eV": {"In": 0.0, "C": -0.6}, "in_equilibrium_with": ["elemental In", "elemental Si"]}, "unpaired_electrons": {"+3": null, "+2": null, "+1": null, "0": 1, "-1": 0}, "capture_of_a_carrier": {"charge_before": -1, "captures": "hole", "zero_phonon_line_eV": 2.23, "relaxation_energy_eV": 0.31, "mean_phonon_energy_meV": 82, "huang_rhys_factor": 3.8, "classical_barrier_to_nonradiative_capture_eV": 2.94, "emission_peak_if_radiative_eV": 1.92, "emission_width_at_300_K_eV": 0.39}}, "structure": {"cell": {"a": 3.078, "c": 10.076}, "sites": [["Si", "2a", 0, 0, 0], ["Si", "2b", "1/3", "2/3", 0.2501], ["C", "2a", 0, 0, 0.1874], ["C", "2b", "1/3", "2/3", 0.4381]], "relaxed_in": "r²SCAN", "starting_structure": "a calculated one from the Alexandria database"}, "ground_state": {"method": "r²SCAN", "program": "our DFT code", "energy_above_hull_meV_per_atom": 0, "magnetic_order": "none"}, "notes_on_the_results": {"notes": ["Charges from +3 to −1 were calculated, in a supercell of 96 atoms whose images lie 10.1 Å apart. There, at one mean-value k-point, away from Γ, VASP relaxed 45 defect structures with PBEsol, and then, with r²SCAN, the best at each charge that the defect held. A relaxation stops, often at its first step in the second functional, once it is predicted to gain under 4 meV more in the first or 8 meV in the second, and that gain is counted. One that runs out of steps may have up to 50 meV left. The size correction (after Kumagai and Oba) uses a static permittivity of 9.8 to 10.4 by axis. Each of two sites of C had its own search through the charges. The numbers here are for the site C2, on which the defect costs least in r²SCAN, to within 0.05 eV, at a charge of 0.", "Aligned by the mean electrostatic potential, HSE06's valence-band top lies 0.49 eV below r²SCAN's, and its conduction-band bottom 0.04 eV above r²SCAN's, whose gap is 2.61 eV with the supercell's settings. Unless it is said below, a deep level stays put while those edges move, so its depth changes by that edge's shift.", "With r²SCAN, VASP also relaxed the states that are stable or nearly so in a larger supercell, of 184 atoms whose images lie 13.0 Å apart, and corrected them likewise. That changed their energies by −0.09 eV at +3, −0.11 eV at +2, −0.08 eV at +1, 0.00 eV at 0 and −0.07 eV at −1. The results include those changes, while the structures, the relaxation that follows a capture and any other state's energy are the first cell's. Counting from the valence-band top, the first cell alone gave (+3/+2) at 0.60 eV; (+2/+1) at 1.13 eV; (+1/0) at 1.71 eV; (0/−1) at 2.31 eV.", "At a charge of −1, it has 4 Si at 2.26 Å, where C had 4 Si at 1.89 Å. At a charge of 0, with one unpaired electron and 49% of the atoms' spin on one In and one Si, it has 4 Si at 2.27 to 2.31 Å, where C had 4 Si at 1.89 Å. At a charge of +1, with two unpaired electrons and 34% of the atoms' spin on one In, it has 4 Si at 2.29 to 2.33 Å, where C had 4 Si at 1.89 Å. At a charge of +2, with three unpaired electrons and 35% of the atoms' spin on one In, it has 4 Si at 2.35 Å, where C had 4 Si at 1.89 Å. At a charge of +3, with two unpaired electrons and 35% of the atoms' spin on one In, it has 4 Si at 2.36 to 2.42 Å, where C had 4 Si at 1.89 Å.", "At a charge of −1 the defect can capture a hole from the valence-band top, which frees 2.23 eV. The atoms then move, by 0.9 amu^½ Å in mass-weighted distance, and give 0.31 eV to phonons, so the emission peaks at 1.92 eV. Of that relaxation, 0.10 eV is the correction for the cell's size, mostly for the ions' polarisation beyond it. The motion and its forces are only those within the cell. By the forces that set off that motion, the phonons' mean energy is 82 meV, and so the Huang–Rhys factor is 3.8. That makes the band 0.38 eV wide at half its height in the cold, and 0.39 eV at 300 K. The two states' parabolas cross 2.9 eV up, which is the classical barrier to capture without light. Any error in HSE06's gap passes into these energies. Stiff modes rule the phonons' mean energy, so the Huang–Rhys factor is a lower bound. In our tests in GaN, this method's emission peaks were 0.15 to 0.9 eV too low.", "The spin isn't settled, since in the first supercell, with no unpaired electrons the charge of +3 lies only about 0.09 eV higher than with two; and with one unpaired electron the charge of +2 lies only about 0.03 eV higher than with three; and with no unpaired electrons the charge of +1 lies only about 0.08 eV higher than with two.", "The levels on the other site are only for information, and are from r²SCAN's energies in the first supercell, counted from HSE06's valence-band top. On C1 it costs 0.05 eV more in mid-gap, and has (+3/+2) at 0.97 eV; (+2/+1) at 1.34 eV; (+1/0) at 1.79 eV; (0/−1) at 2.29 eV.", "The supercell's shape and volume were held, and the strain around this In reaches its images, so the formation energies may be too high or too low.", "The size correction reaches 2.2 eV in the first supercell, so the energy at a charge of +3 is less sure. No charge more positive than +3 was calculated, though it may reach one, so a level may be missing, and the formation energy too high. Each charge's spin was chosen at a k-point that splits degenerate levels, and in PBEsol unless another came close there, so a higher one may be the true one. Only the nearest neighbours are listed, so longer bonds may be left out. An element's sites are numbered in the order in which the structure lists them. HSE06 often makes so wide a gap too narrow, by a few tenths of an eV or, in the widest, by over 2 eV, so levels may lie further from one edge or both than is given, and one just inside the true gap may be missed. The edges' error also passes into the formation energies of charged states, and of those with a shallow or localised carrier.", "The functionals r²SCAN and HSE06 agree that this defect can turn positive (a donor level) or negative (an acceptor level), and that it is stable at a charge of +3, +2, +1, 0 and −1. A level counts here however deep it is, and needn't dope the crystal. Further charges may be stable in each. Of the levels that can be compared, (+2/+1) differs most: r²SCAN and HSE06 put it 37% and 32% of the way up their gaps, and differ by 5% of the gap. These results aren't independent: the hybrid starts from r²SCAN's structures and spins and tries no other charge, and r²SCAN takes HSE06's band edges. The defect wasn't calculated in DD-RSH-CAM.", "Across a series of dopants on C's site in this crystal, r²SCAN, HSE06 and DD-RSH-CAM mostly agree on the trend of the levels that all three give as values. Among 26 dopants, 612 pairs of those levels have the same charges and lie at least 5% of the gap apart in some functional, and all three put 551 of these pairs in the same order. That leaves out any level that one of them doesn't settle, on which they may agree less. On whether a dopant can turn positive, negative, both or neither anywhere in the gap, they agree for 20 of the 24 whose stable charges all three give."]}, "run_times": {"this_property": ["Our DFT code, r²SCAN single point (8 atoms, 192 k-points): 10 s on 4 vCPUs (Intel Xeon).", "Our DFT code, HSE06 single point with band energies (8 atoms, 192 k-points, bands at 2 k-points): 10 s on 16 vCPUs (Intel Xeon).", "Our DFT code, r²SCAN single point with band energies (8 atoms, 300 k-points, bands at 4 k-points): 7 s on 4 vCPUs (Intel Xeon).", "Our DFT code, r²SCAN DFPT Γ-point phonons, permittivity and Born charges with their ground state (8 atoms, 192 k-points, further k-points of its own for the field's response): 13 s on 16 vCPUs (Intel Xeon).", "pydefect, finite-size charge corrections, 59 runs: 2 to 4 s each on 4 vCPUs (AMD EPYC), summing to 2.5 min.", "Its runs, timed or not, include those on the perfect crystal, and any on an element, but not those behind its hull of competing phases."]}}